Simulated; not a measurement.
{"formula": "Hg2SnCl6", "space_group": "C2/c", "property": "relaxed structure and formation energy", "method": {"name": "r²SCAN+rVV10", "program": "dft", "known_error": "On crystals of molecules or chains in our tests, it missed measured formation enthalpies by 0.07 eV per atom and volumes by 3% on average. Its competing phases and elements may have used any of our builds. Put on one zero, their energies agreed within 0.13 meV per atom in nine of ten, but about one magnetic run in fifty ended in another state."}, "notes": ["The values with spin–orbit coupling rest on a further run, with no atom moved. All the others leave it out.", "The hull is built from a list of measured and predicted phases of these elements, in the same method. Most of those were relaxed by a learned potential and then loosely by DFT, which in a few left the potential's cell as it was.", "A label such as Cl1 counts that element's sites, in the structure's order.", "Our list of phases has no other structure of this formula, so none was compared.", "The gap of a halide in r²SCAN+rVV10 is typically 25 to 35% too narrow, by our tests."], "values": {"formation_energy_eV_per_atom": -0.928, "energy_above_hull_meV_per_atom": 58, "cohesive_energy_eV_per_atom": 2.35, "band_gap_eV": 2.8, "gap_is_direct": false, "least_direct_gap_eV": 2.88, "density_g_per_cm3": 4.65, "volume_Å3_per_atom": 29.04, "magnetic_order": "none", "formation_energy_with_spin_orbit_eV_per_atom": -0.923, "band_gap_with_spin_orbit_eV": 2.81, "least_direct_gap_with_spin_orbit_eV": 2.88, "dimensions_of_bonding": 1, "is_polar": false, "nearest_neighbours_Å": {"Hg–Cl": 2.29, "Sn–Cl": 2.61}, "neighbours": {"Hg": "5 Cl (2 at 2.29 to 2.33 and 3 at 3.11 to 3.20 Å, the nearest two 179° apart) [1 more Cl at 3.30 Å]", "Sn": "6 Cl (2 at 2.61, 2 at 2.80 and 2 at 3.28 Å)", "Cl1": "2 Sn at 2.61 and 2.80 Å (99° apart) and 1 Hg at 3.13 Å", "Cl2": "3 Hg (1 at 2.33, 1 at 3.11 and 1 at 3.20 Å)", "Cl3": "1 Hg at 2.29 Å and 1 Sn at 3.28 Å (Hg–Cl–Sn 118°)"}, "shortest_distances_of_other_pairs_Å": {"Hg–Hg": 3.98}, "lowest_mixture_of_other_formulas": [{"formula": "SnCl4", "space_group": "P2_1/c", "share_of_atoms": 0.556, "formation_energy_eV_per_atom": -1.183, "structure_is_from": "the Materials Project"}, {"formula": "HgCl", "space_group": "I4/mmm", "share_of_atoms": 0.444, "formation_energy_eV_per_atom": -0.738, "structure_is_from": "the Materials Project"}], "energy_above_that_mixture_meV_per_atom": 58}, "structure": {"cell": {"a": 14.41, "b": 13.166, "c": 6.464, "beta": 121.51}, "sites": [["Hg", "8f", 0.1392, 0.0883, 0.1471], ["Sn", "4e", 0, 0.4038, 0.25], ["Cl", "8f", 0.1252, 0.4547, 0.7424], ["Cl", "8f", 0.1138, 0.0873, 0.6252], ["Cl", "8f", 0.1622, 0.2606, 0.1597]], "relaxed_in": "r²SCAN+rVV10", "before_relaxation": {"source": "a calculated one from the Alexandria database", "space_group": "C2/c", "cell": {"a": 14.084, "b": 13.765, "c": 6.901, "beta": 110.91}, "sites": [["Hg", "8f", 0.1391, 0.0917, 0.116], ["Sn", "4e", 0, 0.4174, 0.25], ["Cl", "8f", 0.1166, 0.4495, 0.6757], ["Cl", "8f", 0.12, 0.0769, 0.58], ["Cl", "8f", 0.153, 0.2587, 0.1397]]}}, "notes_on_the_results": {"notes": ["DFT reaches this structure both by itself and after a learned potential has taken the relaxation's first steps. No distortion of lower symmetry was looked for, except any that an order of spins or orbitals brings, so the crystal may be unstable against one.", "Through its 5 Cl, Hg shares edges with 2 Hg, and corners with 2 Hg (Hg–Cl–Hg 91°) and 3 Sn. Through its 6 Cl, Sn shares edges with 2 Sn, and corners with 6 Hg.", "The strongest bonds, judged by their lengths, form chains and separate HgCl₂ groups, and the shortest contact between those is Hg–Cl at 3.11 Å. That joins two of one kind of part, and not parts of different kinds.", "The formation energy is relative to solid Hg, grey Sn and Cl₂ molecules.", "No moments survive from a start with parallel spins.", "The band gap is indirect, from the zone-boundary point k = (0, 1, 0) to Γ. The least direct gap lies at the zone-boundary point k = (0.5, 0.5, 0). Here k is in the reciprocal axes of the conventional cell."]}, "run_times": {"relaxation_and_ground_state": ["The learned potential PET-MAD, first guess at the structure, which DFT may not use (18 atoms): 11 s on 4 vCPUs (AMD EPYC).", "r²SCAN+rVV10 single point, 2 runs (18 atoms, 18 k-points, spin-polarised): 11 to 14 s each on 16 vCPUs (Intel Xeon).", "r²SCAN+rVV10 single point (18 atoms, 12 k-points): 12 s on 4 vCPUs (Intel Xeon).", "r²SCAN+rVV10 relaxation, 5 runs (18 atoms): from 5 s (18 k-points, 2 steps) to 21 s (81 k-points, 2 steps) on 16 vCPUs (Intel Xeon), summing to 66 s.", "r²SCAN+rVV10 single point with band energies, 3 runs (18 atoms, 18 k-points): from 15 s (bands at 52 k-points) to 18 s (bands at 74 k-points) on 16 vCPUs (Intel Xeon), summing to 49 s.", "r²SCAN+rVV10+SOC single point with band energies (18 atoms, 12 k-points, bands at 10 k-points): 16 s on 16 vCPUs (Intel Xeon).", "Together these used 43 vCPU-minutes."]}}